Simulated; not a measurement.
{"film": "amorphous In–Ga oxide (In:Ga = 2:1)", "defect": "one added H", "method": "Plane-wave PAW DFT in VASP 6.6.1, with the potentials In_d, Ga_d_GW, Zn, O and H, at 450 eV, in a periodic amorphous cell of about 72 metal atoms, made self-consistent at the one k-point (¼, ¼, ¼). Each run begins with a rough one in PBEsol, which in a charged cell gives a BRMIX warning, as it starts from neutral atoms. Every run is a single point at a structure that r²SCAN relaxed in our DFT code, in a cell that a learned potential had quenched. A defect's structure is a minimum from a search about one site. It needn't be the lowest there, nor its charge the stable one. The cell has one defect for about 100 O, and a uniform background cancels any charge. Its O are matched to the perfect film's by the least movement, which also names any vacant site, and a distance from the defect is from the nearest of that site and its H. The O K edge is the absorption of X-rays by one O's 1s electron, in the dipole approximation, as the mean of three polarisations. The cell is made self-consistent, without spin, with a whole 1s electron or half of one taken from that O and from the cell, in the meta-GGA r²SCAN or LAK. With that density held, the empty levels are found at four special k-points. A line's energy is its level, plus the cost in total energy of the whole hole in the same functional, plus one constant for each method, which puts crystalline ZnO's highest peak at 537.6 eV, the median of seven published spectra, which span 1.1 eV. Lines are Gaussians, 1 eV wide at half height, and there are no vibrations or excitations of a second electron. Everything is for 528 to 548 eV. The edge is where the cross-section first reaches 0.25 Mb, the mean energy is weighted by it, and a peak is a maximum that stands out by 3% of the highest. An initial-state shift is the depth of r²SCAN's 1s level with no hole, less the mean in the perfect cell. For that, the levels of the half of the atoms that lie furthest from the defect are aligned with the perfect cell's. The O is the hydroxyl's, or at a vacancy the one within 4 Å whose level the vacancy changes most, up or down. It's compared with the O at the same site of the perfect film. A film's spectrum would be the mean over all its O. The initial-state shifts aren't corrected for the charged defect's periodic images or background. In, Ga and Zn count as bonded to O within 2.65, 2.35 and 2.5 Å, and to H within 2.45, 2.2 and 2.25, and H to O within 1.3.", "film's_making": "The film is modelled by 8 cubic, periodic and stoichiometric cells of 180 atoms, with no surface and no hydrogen of their own. A learned potential cooled each from a melt, at 10 K/ps from 1,900 to 700 K, at no pressure. r²SCAN relaxed the cells to zero pressure, though a cube keeps a shear stress of about 1 GPa, and aged them: it put a vacancy (neutral, and +2) or a proton at each O, or a hydride beside each metal atom, relaxed, undid that and relaxed again, and kept any form that was over 0.04 eV lower with no O–O or metal–metal bond. A wider search can still find lower ones. A sputtered or ALD film isn't made so, and its structure may differ.", "known_errors": "At three sites in r²SCAN with a whole hole, a 3×3×3 mesh in place of the four k-points changed the cross-section by 1% on average, and moved the edge and peaks by at most 0.1 eV, though a faint peak can come or go. No larger cell was tried, and no second code has repeated a spectrum.", "lab_check": "Six measured peaks of crystalline β-Ga₂O₃, In₂O₃ and Mg(OH)₂ were compared with our nearest ones. On the scale that we had fixed beforehand, from the highest peaks of ZnO and MgO, r²SCAN's with a whole hole were 1.0 eV off on average, or 30% of the peaks' spacing, which misses our bar of 15%. That matched different peaks of MgO, so after seeing the spectra we set the scale here on ZnO alone. On it the miss is 0.5 eV (15%) with a whole hole in either functional, which is no fresh test. Half a hole does as well on the oxides, but gives no separate first peak in the hydroxide. The heights weren't checked, and we found no measured spectrum of a film like these or of a defect.", "series": "O K edges: added H atoms in amorphous In–Ga oxide (In:Ga = 2:1)", "cell": {"name": "cell 3, site 110", "atoms_with_no_defect": "In48 Ga24 O108", "side_Å": 13.19, "film's_density_g/cm³": 6.44}, "charge": "+1", "hydrogen_is": "a hydroxyl", "atoms_within_4_Å_of_the_defect_or_described_below,_by_their_numbers_in_this_cell,_xyz_in_Å": "H 180: 0.00 0.00 0.00; O 128: -0.49 -0.38 -0.76; O 177: 1.06 0.68 1.35; In 30: 1.19 -1.47 -1.59; O 135: -1.33 -0.79 2.07; O 125: 1.69 -1.92 0.55; In 10: -0.84 1.30 2.14; In 9: -1.14 1.01 -2.25; In 4: 1.83 2.02 -0.12; O 83: 2.14 0.45 -1.75; O 110: 0.25 2.48 -1.62; Ga 56: -2.65 -1.44 0.99; O 150: -0.15 3.01 1.03; In 39: 0.25 -2.17 2.47; In 23: 2.87 -0.33 1.82; O 156: -2.38 2.22 -1.16; O 102: -2.42 -2.58 -0.41; O 175: -0.18 -2.92 -2.20; O 129: 3.70 0.77 0.20; O 158: -3.85 -0.30 0.23; O 162: -2.40 -0.45 -3.01; O 98: -2.98 1.90 1.78", "O": "atom 128", "is": "a hydroxyl's O", "neighbours_(and_how_many_O_each_metal_has)": "In at 2.13 Å (6 O), In at 2.16 Å (6 O); H at 0.985 Å", "from_the_defect_Å": 0.98, "in_the_perfect_film": "Ga at 1.90 Å (4 O), In at 2.10 Å (5 O), In at 2.21 Å (5 O)", "moved_from_there_Å": 0.28, "initial-state_shift_in_r²SCAN_eV": 0.34, "of_which_the_change_from_the_perfect_film_eV": 0.55, "absorption_in_the_perfect_film": {"cross-section_in_Mb_at_every_0.5_eV_from_528_eV": {"r²SCAN, whole hole": "0.00 0.00 0.00 0.00 0.01 0.02 0.08 0.20 0.42 0.63 0.81 0.93 0.89 0.79 0.70 0.61 0.60 0.69 0.76 0.78 0.78 0.82 0.76 0.70 0.65 0.58 0.50 0.43 0.42 0.42 0.35 0.30 0.29 0.27 0.30 0.33 0.32 0.33 0.34 0.35 0.34", "r²SCAN, half a hole": "0.00 0.00 0.00 0.01 0.02 0.06 0.13 0.26 0.40 0.59 0.79 0.88 0.89 0.84 0.76 0.70 0.72 0.77 0.82 0.84 0.92 1.01 1.02 0.99 0.90 0.77 0.63 0.56 0.57 0.52 0.42 0.38 0.34 0.34 0.38 0.37 0.37 0.39 0.41 0.40 0.38", "LAK, whole hole": "0.00 0.00 0.00 0.00 0.01 0.02 0.08 0.20 0.41 0.62 0.79 0.91 0.88 0.79 0.69 0.60 0.58 0.68 0.74 0.74 0.75 0.79 0.74 0.66 0.63 0.57 0.50 0.43 0.42 0.42 0.35 0.29 0.29 0.27 0.29 0.32 0.32 0.32 0.34 0.34 0.33"}, "peaks_in_eV_(and_Mb)": {"r²SCAN, whole hole": "533.6 (0.93), 538.5 (0.82)", "r²SCAN, half a hole": "533.8 (0.89), 538.9 (1.02)", "LAK, whole hole": "533.6 (0.92), 538.5 (0.79)"}, "edge_eV": {"r²SCAN, whole hole": 531.63, "r²SCAN, half a hole": 531.48, "LAK, whole hole": 531.63}, "mean_energy_eV": {"r²SCAN, whole hole": 538.38, "r²SCAN, half a hole": 538.64, "LAK, whole hole": 538.38}}, "absorption_with_the_defect": {"cross-section_in_Mb_at_every_0.5_eV_from_528_eV": {"r²SCAN, whole hole": "0.00 0.00 0.00 0.00 0.00 0.00 0.00 0.01 0.04 0.11 0.24 0.41 0.59 0.74 0.76 0.77 0.84 0.98 1.07 1.10 1.05 0.94 0.88 0.87 0.84 0.73 0.64 0.59 0.57 0.52 0.44 0.40 0.39 0.37 0.36 0.34 0.33 0.35 0.34 0.32 0.33", "r²SCAN, half a hole": "0.00 0.00 0.00 0.00 0.00 0.00 0.01 0.03 0.07 0.14 0.23 0.36 0.54 0.66 0.70 0.66 0.61 0.67 0.80 0.86 0.88 0.93 0.99 1.12 1.24 1.19 1.00 0.90 0.85 0.74 0.64 0.58 0.51 0.47 0.44 0.41 0.41 0.41 0.39 0.40 0.44", "LAK, whole hole": "0.00 0.00 0.00 0.00 0.00 0.00 0.00 0.01 0.04 0.09 0.20 0.36 0.54 0.71 0.78 0.80 0.86 0.99 1.09 1.09 1.05 0.93 0.85 0.82 0.81 0.72 0.63 0.58 0.57 0.53 0.47 0.41 0.39 0.37 0.35 0.34 0.33 0.34 0.34 0.32 0.32"}, "peaks_in_eV_(and_Mb)": {"r²SCAN, whole hole": "537.5 (1.10)", "r²SCAN, half a hole": "535.0 (0.70), 540.1 (1.25)", "LAK, whole hole": "537.2 (1.09)"}, "edge_eV": {"r²SCAN, whole hole": 533.05, "r²SCAN, half a hole": 533.08, "LAK, whole hole": 533.16}, "mean_energy_eV": {"r²SCAN, whole hole": 539.29, "r²SCAN, half a hole": 539.93, "LAK, whole hole": 539.33}}, "change_from_the_perfect_film_eV": {"edge": {"r²SCAN, whole hole": 1.42, "r²SCAN, half a hole": 1.6, "LAK, whole hole": 1.53}, "mean energy": {"r²SCAN, whole hole": 0.91, "r²SCAN, half a hole": 1.29, "LAK, whole hole": 0.94}}, "run_times": ["r²SCAN ground state, with core levels and field gradients, in VASP, 2 runs (180 to 181 atoms): 769 to 1,109 s each on 16 vCPUs (AMD EPYC).", "r²SCAN single point with a core hole, and its absorption at that density, in VASP, 2 runs (180 to 181 atoms): 2,970 to 3,129 s each on 16 vCPUs (Intel Xeon).", "r²SCAN single point with half a core hole, and its absorption at that density, in VASP, 2 runs (180 to 181 atoms): 2,499 to 2,825 s each on 16 vCPUs (AMD EPYC, Intel Xeon).", "LAK single point with a core hole, and its absorption at that density, in VASP, 2 runs (180 to 181 atoms): 2,592 to 2,661 s each on 16 vCPUs (AMD EPYC).", "LAK ground state, with core levels and field gradients, in VASP, 2 runs (180 to 181 atoms): 931 to 1,171 s each on 16 vCPUs (AMD EPYC)."]}